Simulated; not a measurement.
{"formula": "MnCu8Zn6", "space_group": "R-3", "property": "orbital make-up of the electronic states", "method": {"name": "r²SCAN, with Löwdin's projections of the states", "program": "our DFT code", "known_error": "In our tests on 61 crystals, our DFT code and VASP agreed within 0.05 eV on a centre and 1 point on a share nine times in ten, but another choice of orbitals often changes a share by 10 to 60% of itself, and typically moves a centre by 0.1 eV, or by 0.3 for an early metal's d and 0.7 for a metal's p."}, "notes": ["Our DFT code projects the states on free atoms' orbitals, made orthogonal by Löwdin's method, and our own script averages over energy, so counts and shares are approximate.", "A shell's centre is the mean energy of the middle 80% of its filled states, over all its element's atoms, and its marks are the means around their 10% and 90% points. Its count includes its share of the bonds, so a formally empty shell has one too.", "In our tests against measurement (in arXiv:1505.05245 and arXiv:2007.11150), r²SCAN put the d states of Zn and Cd 1.6 to 3.2 eV too high.", "Energies are from the Fermi level, and states are counted down to −12 eV, or −17 for Zn 3d. A shell may have gaps between its marks, so its centre is a mean and needn't be a level. Weight in a distant band can pull a mark far out, and the centre too.", "Densities of states are of both spins, and are converged to about 5%, except beside narrow peaks and in dips. Those at the Fermi level are averaged over about 0.1 eV, so beside a steep edge they take in its tail.", "The remaining notes are on the crystal's structure and ground state.", "r²SCAN can give a metal moments that are too large, or that the real one lacks, and can choose the wrong order."], "caution": "Some of these results are doubtful; see the notes after them.", "structure": {"cell": {"a": 6.438, "c": 15.952}, "sites": [["Mn", "3a", 0, 0, 0], ["Cu", "6c", 0, 0, 0.4199], ["Cu", "18f", 0.0509, 0.2566, 0.1319], ["Zn", "18f", 0.0063, 0.7673, 0.7151]], "relaxed_in": "r²SCAN", "starting_structure": "a calculated one from the Alexandria database"}, "values": {"filled_shells": {"Mn 3d": {"electrons_per_atom": 5.7, "centre_eV": -3.35, "lower_mark_eV": -5.1, "upper_mark_eV": -1.4}, "Cu 3d": {"electrons_per_atom": 9.8, "centre_eV": -3.1, "lower_mark_eV": -4.3, "upper_mark_eV": -2.1}, "Zn 3d": {"electrons_per_atom": 10.0, "centre_eV": -7.73, "lower_mark_eV": -8.2, "upper_mark_eV": -7.2}}, "states_at_the_fermi_level_per_eV_per_atom": 0.29, "mean_states_per_eV_per_atom_in_ranges_from_the_fermi_level": {"−1.5 to 0 eV": 0.37, "−0.3 to 0 eV": 0.31, "0 to 0.3 eV": 0.27, "0 to 1.5 eV": 0.3}, "shares_at_the_fermi_level_percent": {"Cu 3d": 17, "Mn 3d": 11, "Zn 3d": 1, "the rest": 72}, "states_at_the_fermi_level_per_eV_per_atom_of_its_element": {"Mn 3d": 0.47, "Cu 3d": 0.092, "Zn 3d": 0.006}}, "ground_state": {"method": "r²SCAN", "program": "our DFT code", "energy_above_hull_meV_per_atom": 80, "magnetic_order": "ferromagnetic", "kind_of_order_is_decided_in_this_method": false}, "notes_on_the_results": {"notes": ["Within 1.5 eV of the Fermi level the density of states, per eV and atom and averaged over about 0.1 eV, is highest (0.45) at the lower end of that range. Within 1.5 eV of the Fermi level it is lowest (0.21) at +0.55 eV.", "The rest of the states lies in shells that aren't named, such as most elements' outer s, or in no orbital, as between the atoms. At the Fermi level it is so large that the named shells are a poor description. Most metals' empty p shells aren't projected on, so their neighbours' counts and shares take in part of that weight.", "The remaining notes are on the crystal's structure and ground state.", "The magnetic order is undecided, since the lowest states are too close to rank with confidence."]}, "run_times": {"this_property": ["Our DFT code, r²SCAN single point with density of states (15 atoms, 7×7×7 k-mesh, 13×13×13 k-mesh for the density of states, spin-polarised): 2.5 min on 16 vCPUs (Intel Xeon)."]}}